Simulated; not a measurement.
{"formula": "Ca5Mg3", "space_group": "I4/mcm", "property": "orbital make-up of the electronic states", "method": {"name": "r²SCAN, with Löwdin's projections of the states", "program": "our DFT code", "known_error": "In our tests on 61 crystals, our DFT code and VASP agreed within 0.05 eV on a centre and 1 point on a share nine times in ten, but another choice of orbitals often changes a share by 10 to 60% of itself, and typically moves a centre by 0.1 eV, or by 0.3 for an early metal's d and 0.7 for a metal's p."}, "notes": ["Our DFT code projects the states on free atoms' orbitals, made orthogonal by Löwdin's method, and our own script averages over energy, so counts and shares are approximate.", "Densities of states are of both spins, and are converged to about 5%, except beside narrow peaks and in dips. Those at the Fermi level are averaged over about 0.1 eV, so beside a steep edge they take in its tail.", "The empty d shell of Ca is projected on for the shares, and not for the counts.", "The d shell of Ca is wide enough to take in part of the neighbours' states, so its weight at the Fermi level can be too high."], "caution": "Some of these results are doubtful; see the notes after them.", "structure": {"cell": {"a": 8.607, "c": 15.319}, "sites": [["Ca", "4c", 0, 0, 0], ["Ca", "16l", 0.164, 0.664, 0.1508], ["Mg", "4a", 0, 0, 0.25], ["Mg", "8h", 0.3732, 0.8732, 0]], "relaxed_in": "r²SCAN", "starting_structure": "a guess, made by putting other elements into another crystal's structure, and relaxing or resizing it with learned potentials"}, "values": {"states_at_the_fermi_level_per_eV_per_atom": 0.9, "mean_states_per_eV_per_atom_in_ranges_from_the_fermi_level": {"−1.5 to 0 eV": 0.64, "−0.3 to 0 eV": 0.77, "0 to 0.3 eV": 0.91, "0 to 1.5 eV": 1.08}, "shares_at_the_fermi_level_percent": {"Ca 3d": 55, "the rest": 45}, "states_at_the_fermi_level_per_eV_per_atom_of_its_element": {"Ca 3d": 0.8}}, "ground_state": {"method": "r²SCAN", "program": "our DFT code", "energy_above_hull_meV_per_atom": 54, "magnetic_order": "none"}, "notes_on_the_results": {"notes": ["This analysis names no shell of its elements.", "Within 1.5 eV of the Fermi level the density of states, per eV and atom and averaged over about 0.1 eV, is highest (1.63) at the upper end of that range. Within 1.5 eV of the Fermi level it is lowest (0.43) at the lower end of that range.", "The rest of the states lies in shells that aren't named, such as most elements' outer s, or in no orbital, as between the atoms. At the Fermi level it is so large that the named shells are a poor description. Most metals' empty p shells aren't projected on, so their neighbours' counts and shares take in part of that weight.", "The remaining notes are on the crystal's structure and ground state.", "Another structure of this formula, one from Alexandria in space group P4/mmm, lies 36 meV per atom below the crystal."]}, "run_times": {"this_property": ["Our DFT code, r²SCAN single point with density of states (16 atoms, 5×5×5 k-mesh, 9×9×9 k-mesh for the density of states): 36 s on 16 vCPUs (Intel Xeon)."]}}